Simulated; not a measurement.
{"formula": "C24H32I6N4Pb", "space_group": "P-1", "property": "Bader charges", "method": {"name": "r²SCAN+rVV10, with Bader's analysis of the density", "program": "our DFT code", "known_error": "In our tests on over 100 crystals, our DFT code's and VASP's mean charges of an element differed by 0.01 e in the median, and by about 0.3 e at most, in perchlorates, where our DFT code's match a calculation with all the electrons."}, "notes": ["Sites are numbered by element in the order of the structure's list, and are given only where an element's atoms differ by 0.05 e or more.", "A Bader charge is not an oxidation state: in a salt it's usually smaller, and in an alloy it also counts how the atoms share the space.", "Our own script averages the atoms' charges, and gives any maximum of the density on a bond between two like atoms of a non-metal or metalloid to those atoms.", "The values leave out spin–orbit coupling.", "The remaining notes are on the crystal's structure and ground state.", "Without spin–orbit coupling, the gap in r²SCAN+rVV10 of a halide of Tl or Pb is typically about 10% too narrow.", "With spin–orbit coupling a gap in r²SCAN+rVV10 is usually too narrow, so it needn't be nearer the real one than the gap without."], "caution": "The crystal's structure or ground state is in some doubt; see the notes after the results.", "structure": {"cell": {"a": 8.366, "b": 8.674, "c": 12.772, "alpha": 80.29, "beta": 79.21, "gamma": 62.34}, "sites": [["N", "2i", 0.2342, 0.5469, 0.7481], ["N", "2i", 0.3788, 0.2539, 0.9414], ["H", "2i", 0.147, 0.4923, 0.7846], ["H", "2i", 0.1569, 0.921, 0.4405], ["H", "2i", 0.185, 0.6636, 0.7814], ["H", "2i", 0.1814, 0.8456, 0.6365], ["H", "2i", 0.1766, 0.7033, 0.3314], ["H", "2i", 0.2328, 0.405, 0.3135], ["H", "2i", 0.2419, 0.293, 0.9395], ["H", "2i", 0.2722, 0.2449, 0.7031], ["H", "2i", 0.2972, 0.1071, 0.3926], ["H", "2i", 0.3147, 0.0307, 0.5895], ["H", "2i", 0.3603, 0.5044, 0.9356], ["H", "2i", 0.4017, 0.2249, 0.0209], ["H", "2i", 0.4546, 0.1398, 0.9045], ["H", "2i", 0.4181, 0.663, 0.0969], ["H", "2i", 0.4818, 0.3158, 0.7306], ["H", "2i", 0.5013, 0.5075, 0.7403], ["Pb", "1a", 0, 0, 0], ["C", "2i", 0.18, 0.7914, 0.4768], ["C", "2i", 0.1943, 0.7493, 0.5871], ["C", "2i", 0.1923, 0.6694, 0.416], ["C", "2i", 0.2206, 0.586, 0.6327], ["C", "2i", 0.2238, 0.499, 0.4616], ["C", "2i", 0.2377, 0.4538, 0.5738], ["C", "2i", 0.2438, 0.3705, 0.3985], ["C", "2i", 0.2673, 0.2832, 0.618], ["C", "2i", 0.278, 0.2045, 0.4432], ["C", "2i", 0.2884, 0.1615, 0.5537], ["C", "2i", 0.4262, 0.4323, 0.7732], ["C", "2i", 0.4394, 0.3893, 0.8915], ["I", "2i", 0.0751, 0.6122, 0.1131], ["I", "2i", 0.1868, 0.0536, 0.1791], ["I", "2i", 0.3685, 0.8581, 0.8387]], "relaxed_in": "r²SCAN+rVV10", "starting_structure": "a measured one from the Crystallography Open Database"}, "values": {"mean_charges_e": {"N": -1.13, "H": 0.2, "Pb": 0.99, "C": 0.04, "I": -0.64}, "charges_of_unlike_sites_e": {"H1": 0.45, "H2": 0.07, "H3": 0.46, "H4": 0.08, "H5": 0.07, "H6": 0.07, "H7": 0.46, "H8": 0.04, "H9": 0.06, "H10": 0.06, "H11": 0.1, "H12": 0.48, "H13": 0.46, "H14": 0.1, "H15": 0.09, "H16": 0.1, "C1": -0.02, "C2": 0.0, "C3": -0.04, "C4": 0.21, "C5": -0.01, "C6": 0.0, "C7": -0.04, "C8": -0.05, "C9": -0.03, "C10": -0.02, "C11": 0.25, "C12": 0.27}, "mean_basin_volumes_Å3": {"N": 11.5, "H": 5.3, "Pb": 26.2, "C": 10.8, "I": 50.0}}, "ground_state": {"method": "r²SCAN+rVV10", "program": "our DFT code", "energy_above_hull_meV_per_atom": 127, "magnetic_order": "none"}, "notes_on_the_results": {"notes": ["The remaining notes are on the crystal's structure and ground state.", "The ground state's band edges weren't searched for again with spin–orbit coupling, so its gap with that may be too wide."]}, "run_times": {"this_property": ["Our DFT code, r²SCAN+rVV10 single point with Bader charges (67 atoms, 60 k-points): 44 s on 16 vCPUs (Intel Xeon)."]}}